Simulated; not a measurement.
{"series": "A free film of monoclinic (P2₁/c) ZrO2 with (001) faces, 6 layers of cations thick, at its crystal's own lattice, with n × (O added as a peroxide) on each face of the cell", "what_changes": "the number n", "about": "These values are gathered from the members' own records, and the series may have further members that aren't given here. A pair of members is compared in the methods that have both. The methods disagree on it if two put it in opposite orders, each by more than any stated margin, and it's otherwise too close to tell if one is within that margin. Signs are counted likewise. A percentage is null where the mean size is within the margin. Agreement between methods doesn't show that they're right.", "quantities": [{"quantity": "the mean surface energy of its two faces, against free O2 at 0 K, in J/m²", "methods_and_checks": ["Single points, in VASP unless another code is named, on r²SCAN+rVV10 structures that the learned potential PET-MAD searched, at 0 K with static nuclei. One-shot HSE06 is HSE06's energy and levels on r²SCAN+rVV10's orbitals, without self-consistency. It hasn't been checked against measurements. A search with twice the effort, from another seed, found a lower form, by over 0.02 J/m², in 3 of 34 films with an ending or moved ions that keep their phase. The largest gain was 0.09 J/m², or 8% of their mean surface energy. The records give the forms so found, but a film with no such start may have missed as much."], "members": [{"member": "n = 1", "r²SCAN+rVV10": 1.813, "r²SCAN": 1.637, "PBEsol": 1.512, "LDA": 1.624, "one-shot HSE06": 1.632, "HSE06": 1.624}, {"member": "n = 2", "r²SCAN+rVV10": 2.097, "r²SCAN": 1.972, "PBEsol": 1.722, "LDA": 1.664, "one-shot HSE06": 1.993, "HSE06": 1.977}], "agreement": {"margin": 0.02, "all methods": {"on_each_member's_sign": {"agree": 2, "disagree": 0}, "on_each_pair's_order": {"agree": 1, "disagree": 0}}, "r²SCAN against r²SCAN+rVV10": {"on_each_member's_sign": {"agree": 2, "disagree": 0}, "on_each_pair's_order": {"agree": 1, "disagree": 0}, "mean_difference": -0.15, "mean_absolute_difference_as_percent_of_the_mean_size": 7.7, "mean_absolute_difference_in_changes_between_members_as_percent_of_their_mean_size": 18.0}, "PBEsol against r²SCAN+rVV10": {"on_each_member's_sign": {"agree": 2, "disagree": 0}, "on_each_pair's_order": {"agree": 1, "disagree": 0}, "mean_difference": -0.338, "mean_absolute_difference_as_percent_of_the_mean_size": 17.3, "mean_absolute_difference_in_changes_between_members_as_percent_of_their_mean_size": 26.1}, "LDA against r²SCAN+rVV10": {"on_each_member's_sign": {"agree": 2, "disagree": 0}, "on_each_pair's_order": {"agree": 1, "disagree": 0}, "mean_difference": -0.311, "mean_absolute_difference_as_percent_of_the_mean_size": 15.9, "mean_absolute_difference_in_changes_between_members_as_percent_of_their_mean_size": 85.9}, "one-shot HSE06 against r²SCAN+rVV10": {"on_each_member's_sign": {"agree": 2, "disagree": 0}, "on_each_pair's_order": {"agree": 1, "disagree": 0}, "mean_difference": -0.142, "mean_absolute_difference_as_percent_of_the_mean_size": 7.3, "mean_absolute_difference_in_changes_between_members_as_percent_of_their_mean_size": 27.1}, "HSE06 against r²SCAN+rVV10": {"on_each_member's_sign": {"agree": 2, "disagree": 0}, "on_each_pair's_order": {"agree": 1, "disagree": 0}, "mean_difference": -0.154, "mean_absolute_difference_as_percent_of_the_mean_size": 7.9, "mean_absolute_difference_in_changes_between_members_as_percent_of_their_mean_size": 24.3}}}, {"quantity": "the film's energy over the compound's usual crystal, against free O2 at 0 K, in meV per cation", "methods_and_checks": ["Single points, in VASP unless another code is named, on r²SCAN+rVV10 structures that the learned potential PET-MAD searched, at 0 K with static nuclei. One-shot HSE06 is HSE06's energy and levels on r²SCAN+rVV10's orbitals, without self-consistency. It hasn't been checked against measurements. A search with twice the effort, from another seed, found a lower form, by over 0.02 J/m², in 3 of 34 films with an ending or moved ions that keep their phase. The largest gain was 0.09 J/m², or 8% of their mean surface energy. The records give the forms so found, but a film with no such start may have missed as much."], "members": [{"member": "n = 1", "r²SCAN+rVV10": 506.5, "r²SCAN": 457.3, "PBEsol": 422.3, "LDA": 453.6, "one-shot HSE06": 455.7, "HSE06": 453.6}, {"member": "n = 2", "r²SCAN+rVV10": 585.7, "r²SCAN": 550.6, "PBEsol": 480.9, "LDA": 464.8, "one-shot HSE06": 556.5, "HSE06": 552.1}], "agreement": {"margin": 3.0, "all methods": {"on_each_member's_sign": {"agree": 2, "disagree": 0}, "on_each_pair's_order": {"agree": 1, "disagree": 0}}, "r²SCAN against r²SCAN+rVV10": {"on_each_member's_sign": {"agree": 2, "disagree": 0}, "on_each_pair's_order": {"agree": 1, "disagree": 0}, "mean_difference": -42.2, "mean_absolute_difference_as_percent_of_the_mean_size": 7.7, "mean_absolute_difference_in_changes_between_members_as_percent_of_their_mean_size": 17.8}, "PBEsol against r²SCAN+rVV10": {"on_each_member's_sign": {"agree": 2, "disagree": 0}, "on_each_pair's_order": {"agree": 1, "disagree": 0}, "mean_difference": -94.5, "mean_absolute_difference_as_percent_of_the_mean_size": 17.3, "mean_absolute_difference_in_changes_between_members_as_percent_of_their_mean_size": 26.0}, "LDA against r²SCAN+rVV10": {"on_each_member's_sign": {"agree": 2, "disagree": 0}, "on_each_pair's_order": {"agree": 1, "disagree": 0}, "mean_difference": -86.9, "mean_absolute_difference_as_percent_of_the_mean_size": 15.9, "mean_absolute_difference_in_changes_between_members_as_percent_of_their_mean_size": 85.9}, "one-shot HSE06 against r²SCAN+rVV10": {"on_each_member's_sign": {"agree": 2, "disagree": 0}, "on_each_pair's_order": {"agree": 1, "disagree": 0}, "mean_difference": -40.0, "mean_absolute_difference_as_percent_of_the_mean_size": 7.3, "mean_absolute_difference_in_changes_between_members_as_percent_of_their_mean_size": 27.3}, "HSE06 against r²SCAN+rVV10": {"on_each_member's_sign": {"agree": 2, "disagree": 0}, "on_each_pair's_order": {"agree": 1, "disagree": 0}, "mean_difference": -43.2, "mean_absolute_difference_as_percent_of_the_mean_size": 7.9, "mean_absolute_difference_in_changes_between_members_as_percent_of_their_mean_size": 24.4}}}, {"quantity": "the film's gap, in eV", "methods_and_checks": ["Single points, in VASP unless another code is named, on r²SCAN+rVV10 structures that the learned potential PET-MAD searched, at 0 K with static nuclei. One-shot HSE06 is HSE06's energy and levels on r²SCAN+rVV10's orbitals, without self-consistency. The crystals' ionisation energies in HSE06, one-shot or self-consistent, against 9 from photoemission on oxides and GaN: 7% off on average (our mark is 10%), and 3 are too large in size; the changes between them are 71% off (mark 50%), and 24 of 27 go the right way. This missed our marks. A search with twice the effort, from another seed, found a lower form, by over 0.02 J/m², in 3 of 34 films with an ending or moved ions that keep their phase. The largest gain was 0.09 J/m², or 8% of their mean surface energy. The records give the forms so found, but a film with no such start may have missed as much. One-shot gaps are wider than self-consistent ones by 10% in TiO2, 32% in CeO2, and within 5% of them in our other compounds that had both."], "members": [{"member": "n = 1", "r²SCAN+rVV10": 3.8, "one-shot HSE06": 5.16, "HSE06": 5.06}, {"member": "n = 2", "r²SCAN+rVV10": 3.16, "one-shot HSE06": 4.49, "HSE06": 4.33}], "agreement": {"margin": 0.05, "all methods": {"on_each_member's_sign": {"agree": 2, "disagree": 0}, "on_each_pair's_order": {"agree": 1, "disagree": 0}}, "one-shot HSE06 against r²SCAN+rVV10": {"on_each_member's_sign": {"agree": 2, "disagree": 0}, "on_each_pair's_order": {"agree": 1, "disagree": 0}, "mean_difference": 1.35, "mean_absolute_difference_as_percent_of_the_mean_size": 38.6, "mean_absolute_difference_in_changes_between_members_as_percent_of_their_mean_size": 4.7}, "HSE06 against r²SCAN+rVV10": {"on_each_member's_sign": {"agree": 2, "disagree": 0}, "on_each_pair's_order": {"agree": 1, "disagree": 0}, "mean_difference": 1.21, "mean_absolute_difference_as_percent_of_the_mean_size": 34.9, "mean_absolute_difference_in_changes_between_members_as_percent_of_their_mean_size": 14.1}}}, {"quantity": "the crystal's ionisation energy through the film's faces, as their mean, in eV", "methods_and_checks": ["Single points, in VASP unless another code is named, on r²SCAN+rVV10 structures that the learned potential PET-MAD searched, at 0 K with static nuclei. One-shot HSE06 is HSE06's energy and levels on r²SCAN+rVV10's orbitals, without self-consistency. The crystals' ionisation energies in HSE06, one-shot or self-consistent, against 9 from photoemission on oxides and GaN: 7% off on average (our mark is 10%), and 3 are too large in size; the changes between them are 71% off (mark 50%), and 24 of 27 go the right way. This missed our marks. A search with twice the effort, from another seed, found a lower form, by over 0.02 J/m², in 3 of 34 films with an ending or moved ions that keep their phase. The largest gain was 0.09 J/m², or 8% of their mean surface energy. The records give the forms so found, but a film with no such start may have missed as much. One-shot gaps are wider than self-consistent ones by 10% in TiO2, 32% in CeO2, and within 5% of them in our other compounds that had both."], "members": [{"member": "n = 1", "r²SCAN+rVV10": 7.56, "one-shot HSE06": 8.29, "HSE06": 8.29}, {"member": "n = 2", "r²SCAN+rVV10": 8.81, "one-shot HSE06": 9.54, "HSE06": 9.64}], "agreement": {"margin": 0.05, "all methods": {"on_each_member's_sign": {"agree": 2, "disagree": 0}, "on_each_pair's_order": {"agree": 1, "disagree": 0}}, "one-shot HSE06 against r²SCAN+rVV10": {"on_each_member's_sign": {"agree": 2, "disagree": 0}, "on_each_pair's_order": {"agree": 1, "disagree": 0}, "mean_difference": 0.73, "mean_absolute_difference_as_percent_of_the_mean_size": 8.9, "mean_absolute_difference_in_changes_between_members_as_percent_of_their_mean_size": 0.0}, "HSE06 against r²SCAN+rVV10": {"on_each_member's_sign": {"agree": 2, "disagree": 0}, "on_each_pair's_order": {"agree": 1, "disagree": 0}, "mean_difference": 0.78, "mean_absolute_difference_as_percent_of_the_mean_size": 9.5, "mean_absolute_difference_in_changes_between_members_as_percent_of_their_mean_size": 8.0}}}, {"quantity": "the energy of the change from the bare film, against free O2 at 0 K, in eV for each (O added as a peroxide)", "methods_and_checks": ["Single points, in VASP unless another code is named, on r²SCAN+rVV10 structures that the learned potential PET-MAD searched, at 0 K with static nuclei. One-shot HSE06 is HSE06's energy and levels on r²SCAN+rVV10's orbitals, without self-consistency. It hasn't been checked against measurements. A search with twice the effort, from another seed, found a lower form, by over 0.02 J/m², in 3 of 34 films with an ending or moved ions that keep their phase. The largest gain was 0.09 J/m², or 8% of their mean surface energy. The records give the forms so found, but a film with no such start may have missed as much."], "members": [{"member": "n = 1", "r²SCAN+rVV10": -0.02, "r²SCAN": 0.097, "PBEsol": -0.058, "LDA": -0.361, "one-shot HSE06": 0.261, "HSE06": 0.248}, {"member": "n = 2", "r²SCAN+rVV10": 0.228, "r²SCAN": 0.328, "PBEsol": 0.147, "LDA": -0.147, "one-shot HSE06": 0.433, "HSE06": 0.42}], "agreement": {"margin": 0.03, "all methods": {"on_each_member's_sign": {"agree": 0, "disagree": 2}, "on_each_pair's_order": {"agree": 1, "disagree": 0}}, "r²SCAN against r²SCAN+rVV10": {"on_each_member's_sign": {"agree": 1, "disagree": 0, "too_close_to_tell": 1}, "on_each_pair's_order": {"agree": 1, "disagree": 0}, "mean_difference": 0.109, "mean_absolute_difference_as_percent_of_the_mean_size": 87.5, "mean_absolute_difference_in_changes_between_members_as_percent_of_their_mean_size": 6.9}, "PBEsol against r²SCAN+rVV10": {"on_each_member's_sign": {"agree": 1, "disagree": 0, "too_close_to_tell": 1}, "on_each_pair's_order": {"agree": 1, "disagree": 0}, "mean_difference": -0.0595, "mean_absolute_difference_as_percent_of_the_mean_size": 48.0, "mean_absolute_difference_in_changes_between_members_as_percent_of_their_mean_size": 17.3}, "LDA against r²SCAN+rVV10": {"on_each_member's_sign": {"agree": 0, "disagree": 1, "too_close_to_tell": 1}, "on_each_pair's_order": {"agree": 1, "disagree": 0}, "mean_difference": -0.358, "mean_absolute_difference_as_percent_of_the_mean_size": 288.7, "mean_absolute_difference_in_changes_between_members_as_percent_of_their_mean_size": 13.7}, "one-shot HSE06 against r²SCAN+rVV10": {"on_each_member's_sign": {"agree": 1, "disagree": 0, "too_close_to_tell": 1}, "on_each_pair's_order": {"agree": 1, "disagree": 0}, "mean_difference": 0.243, "mean_absolute_difference_as_percent_of_the_mean_size": 196.0, "mean_absolute_difference_in_changes_between_members_as_percent_of_their_mean_size": 30.6}, "HSE06 against r²SCAN+rVV10": {"on_each_member's_sign": {"agree": 1, "disagree": 0, "too_close_to_tell": 1}, "on_each_pair's_order": {"agree": 1, "disagree": 0}, "mean_difference": 0.23, "mean_absolute_difference_as_percent_of_the_mean_size": 185.5, "mean_absolute_difference_in_changes_between_members_as_percent_of_their_mean_size": 30.6}}}, {"quantity": "the mean surface stress, in N/m", "methods_and_checks": ["Single points, in VASP unless another code is named, on r²SCAN+rVV10 structures that the learned potential PET-MAD searched, at 0 K with static nuclei. One-shot HSE06 is HSE06's energy and levels on r²SCAN+rVV10's orbitals, without self-consistency. It hasn't been checked against measurements. A search with twice the effort, from another seed, found a lower form, by over 0.02 J/m², in 3 of 34 films with an ending or moved ions that keep their phase. The largest gain was 0.09 J/m², or 8% of their mean surface energy. The records give the forms so found, but a film with no such start may have missed as much."], "members": [{"member": "n = 1", "r²SCAN+rVV10": 3.79}, {"member": "n = 2", "r²SCAN+rVV10": 0.92}]}]}